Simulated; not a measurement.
{"formula": "Ta0.75V0.25", "space_group": "Im-3m", "property": "random alloy", "of": {"alloy": "Ta1-xVx", "x": 0.25}, "method": {"name": "r²SCAN on a special quasirandom cell of 60 atoms, at 0 K and without the entropy of mixing", "program": "The DFT code, and icet 4.0 for the arrangement", "known_error": "In our tests on six alloys of two metals, the mixing energy missed the measured or fitted one by 17 meV per atom on average, and by 48 in Cu–Au."}, "notes": ["Neither end member was found to have moments, and the cell was calculated without spin.", "The distances are means over each shared site's 8 nearest atoms.", "The formation energy is relative to bcc Ta and bcc V.", "Our list of phases has no other structure of this formula, so none was compared."], "structure": {"cell": {"a": 3.237}, "sites": [[{"Ta": 0.75, "V": 0.25}, "2a", 0, 0, 0]], "relaxed_in": "r²SCAN", "starting_structure": "one between the relaxed Ta and V, both begun in the structure of Ta, which is a measured one from the Crystallography Open Database"}, "values": {"mixing_energy_meV_per_atom": 45.1, "interaction_parameter_eV_per_shared_site": 0.24, "formation_energy_eV_per_atom": 0.045, "density_g_per_cm3": 14.54, "volume_Å3_per_atom": 16.96, "volume_above_vegards_law_percent": 1.2, "mean_nearest_neighbour_distances_Å": {"Ta–Ta": 2.83, "Ta–V": 2.78, "V–V": 2.69}}, "ground_state": {"method": "r²SCAN", "program": "dft", "energy_above_hull_meV_per_atom": 102}, "notes_on_the_results": {"notes": ["Among measured and predicted phases the hull is of Ta (P-42_1m) and TaV2 (P6_3/mmc), and lies 57 meV per atom below the end members in this structure, from which the mixing energy is taken.", "The mixing energy takes the end members on the cell's own k-points, and would be 45.8 meV per atom with them on their usual meshes. In our tests on small cells of metals, the k-points left errors of up to 4 meV per atom in the mixing energy.", "The structure is the supercell's average, in Ta's symmetry, and the atoms lie up to 0.16 Å from its sites. A learned potential took the relaxation's first steps, and DFT finished it.", "The TaV₂ on the hull lies 15 meV per atom below a measured form, which is in space group Fd-3m (COD 1527465)."]}, "run_times": {"this_property": ["r²SCAN single point, 14 runs: from 1 s (1 atom, 15×15×15 k-mesh, light settings) to 18 s (2 atoms, 2,048 k-points, spin-polarised, light settings) on 4 vCPUs, summing to 79 s.", "r²SCAN single point (60 atoms, 100 k-points): 15 min on 16 vCPUs (AMD EPYC).", "r²SCAN relaxation, 7 runs (1 atom): from 5 s (17×17×17 k-mesh, 4 steps) to 28 s (26×26×26 k-mesh, spin-polarised, 4 steps) on 4 vCPUs, summing to 1.8 min.", "r²SCAN relaxation (60 atoms, 48 k-points, 5 steps): 33 min on 16 vCPUs (AMD EPYC).", "r²SCAN single point with band energies, 2 runs (1 atom): 2 s (14×14×14 k-mesh, bands at 376 k-points) and 2 s (15×15×15 k-mesh, bands at 467 k-points) on 4 vCPUs.", "r²SCAN single point with density of states (1 atom, 20×20×20 k-mesh): 2 s on 4 vCPUs (Intel Xeon).", "r²SCAN+SOC single point with density of states (1 atom, 20×20×20 k-mesh): 8 s on 4 vCPUs (Intel Xeon).", "The learned potential PET-OMat, first guess at the structure, which DFT may not use (1 atom): 11 s on 4 vCPUs (AMD EPYC).", "The learned potential PET-MAD, relaxations of the shaken end members, with the choice of their supercell (60 atoms): 44 s on 4 vCPUs (AMD EPYC).", "icet and the learned potential PET-MAD, search for a special quasirandom structure, and its relaxation to start DFT from (60 atoms): 25 s on 4 vCPUs (AMD EPYC).", "Together these used 13 vCPU-hours.", "Of these, the runs added for a random alloy's supercell used 13 vCPU-hours.", "Its runs, timed or not, include those on its pure end members."]}}